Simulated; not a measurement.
{"formula": "RbYbI3", "space_group": "Pnma", "property": "orbital make-up of the electronic states", "method": {"name": "r²SCAN+rVV10, with Löwdin's projections of the states", "program": "our DFT code", "known_error": "In our tests on 61 crystals, our DFT code and VASP agreed within 0.05 eV on a centre and 1 point on a share nine times in ten, but another choice of orbitals often changes a share by 10 to 60% of itself, and typically moves a centre by 0.1 eV, or by 0.3 for an early metal's d and 0.7 for a metal's p."}, "notes": ["Our DFT code projects the states on free atoms' orbitals, made orthogonal by Löwdin's method, and our own script averages over energy, so counts and shares are approximate.", "A shell's centre is the mean energy of the middle 80% of its filled states, over all its element's atoms, and its marks are the means around their 10% and 90% points. Its count includes its share of the bonds, so a formally empty shell has one too.", "Energies are from the valence-band top, and states are counted down to −12 eV, or −17 for Rb 4p, Yb 5d and I 5p. A shell may have gaps between its marks, so its centre is a mean and needn't be a level. Weight in a distant band can pull a mark far out, and the centre too.", "The shares of the highest filled and the lowest empty state are means over any states that are degenerate with them. Those within 0.3 eV can differ, since a flatter band nearby can outweigh that state.", "The rest of the states lies in shells that aren't named, such as most elements' outer s, or in no orbital, as between the atoms. Most metals' empty p shells aren't projected on, so their neighbours' counts and shares take in part of that weight.", "The d shell of Yb is wide enough to take in part of the neighbours' states, so its weight in the filled states can be too high.", "These states are calculated without spin–orbit coupling, which would split I 5p, Rb 4p and Yb 4f, and could mix or swap the make-up of the band edges.", "The remaining notes are on the crystal's structure and ground state.", "r²SCAN binds trivalent Yb too weakly, by about 0.6 eV for each Yb atom beyond its usual error, and divalent YbCl₂ by 0.4, in our tests against measurement.", "r²SCAN puts ytterbium's filled 4f states too high, so the real gap may be much wider than r²SCAN's.", "The ground state's band edges weren't searched for again with spin–orbit coupling, so its gap with that may be too wide. The ground state's two gaps alone don't show whether spin–orbit coupling has inverted the bands.", "With spin–orbit coupling a gap in r²SCAN+rVV10 is usually too narrow, unless the bands are inverted, so it needn't be nearer the real one than the gap without."], "structure": {"cell": {"a": 10.351, "b": 4.579, "c": 16.996}, "sites": [["Rb", "4c", 0.0688, 0.25, 0.1756], ["Yb", "4c", 0.3359, 0.25, 0.9441], ["I", "4c", 0.2075, 0.25, 0.7837], ["I", "4c", 0.3369, 0.25, 0.5095], ["I", "4c", 0.4748, 0.25, 0.1078]], "relaxed_in": "r²SCAN+rVV10", "starting_structure": "a calculated one from the Materials Project"}, "values": {"filled_shells": {"Rb 4p": {"electrons_per_atom": 6.0, "centre_eV": -12.91, "lower_mark_eV": -13.0, "upper_mark_eV": -12.8}, "Yb 5d": {"electrons_per_atom": 1.5, "centre_eV": null, "lower_mark_eV": null, "upper_mark_eV": -3.8}, "Yb 4f": {"electrons_per_atom": 14.0, "centre_eV": -0.06, "lower_mark_eV": -0.1, "upper_mark_eV": 0.0}, "I 5p": {"electrons_per_atom": 5.4, "centre_eV": -4.29, "lower_mark_eV": -5.4, "upper_mark_eV": -3.5}}, "shares_within_0.3_eV_of_the_valence_band_top_percent": {"Yb 4f": 99}, "shares_within_0.3_eV_of_the_conduction_band_bottom_percent": {"Yb 5d": 69, "I 5p": 5, "Yb 4f": 1, "the rest": 25}, "shares_of_the_highest_filled_state_percent": {"Yb 4f": 98, "I 5p": 2}, "shares_of_the_lowest_empty_state_percent": {"Yb 5d": 70, "I 5p": 3, "the rest": 27}}, "ground_state": {"method": "r²SCAN+rVV10", "program": "our DFT code", "energy_above_hull_meV_per_atom": 0, "magnetic_order": "none"}, "notes_on_the_results": {"notes": ["Part of Yb 5d lies far down, among the s bands, which pull its lower mark down to −14.6 eV, and can pull its centre too, which comes out at −6.85 eV, so neither is given as a value.", "The highest energy at which Rb 4p holds most of the states is −12.73 eV, and the next band begins 6.80 eV above that."]}, "run_times": {"this_property": ["Our DFT code, r²SCAN+rVV10 single point with density of states (20 atoms, 63 k-points, 288-point k-mesh for the density of states): 2.1 min on 16 vCPUs (AMD EPYC)."]}}